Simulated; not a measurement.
{"formula": "SrCuO2", "space_group": "Cmcm", "property": "surface energy and band edges", "of": {"face": "(1 1 1)", "termination": "O, with Cu at 0.30 Å beneath it as cut"}, "method": {"name": "r²SCAN on a slab, with HSE06 for the band edges that are marked so", "program": "dft", "known_error": "Magnets with a gap are untested, and on ten faces of other crystals ionisation energies were on average 0.8 eV too low in r²SCAN and 0.4 eV off in HSE06, and up to 1.7 and 1.1 too low."}, "notes": ["The slab was started in the crystal's magnetic order, and no other was tried at the face.", "The band edges are the crystal's own, and leave out the face's states in the gap.", "The moments are sizes, for each element's outermost atoms, however deep those lie. Each is within a sphere whose radius is about 0.4 of its atom's shortest bond, so a change in that bond at the face changes the value by that alone.", "The cut breaks 13.7 Sr–O (2.56 to 2.66 Å) and 4.6 Cu–O (1.96 Å) bonds per nm², for the two new faces together.", "The slab's atoms weren't shaken in DFT, so any distortion that orders the orbitals at the face may have been missed. In our tests with a U on six faces whose ions have a choice of orbitals, shaking lowered two surface energies, by 12 and 23%.", "The slab is bare and stoichiometric. A learned potential (PET-OMat) chose its cut and starting positions, from which r²SCAN relaxed it, with its middle held. A reconstruction may have been missed.", "The remaining notes are on the crystal's structure and ground state.", "r²SCAN can choose the wrong magnetic order, or give one to a crystal that really has none."], "caution": "Some of these results are doubtful; see the notes after them.", "values": {"surface_energy_J_per_m2": 0.79, "ionisation_energy_eV": 4.06, "electron_affinity_eV": 2.93, "ionisation_energy_hse06_eV": 4.72, "electron_affinity_hse06_eV": 1.41, "gap_at_face_eV": 0.64, "empty_surface_states_below_conduction_bottom_eV": 0.48, "tensile_surface_stress_averaged_over_directions_N_per_m": 1.3, "outer_atoms_move_out_from_slab_middle_A": {"O": -0.2}, "moment_within_spheres_of_topmost_atoms_μB": {"Cu": 0.27}, "their_moment_within_spheres_in_the_crystal_μB": {"Cu": 0.5}}, "structure": {"cell": {"a": 3.591, "b": 16.222, "c": 3.913}, "sites": [["Sr", "4c", 0, 0.168, 0.25], ["Cu", "4c", 0, 0.4384, 0.25], ["O", "4c", 0, 0.321, 0.25], ["O", "4c", 0, 0.5553, 0.25]], "relaxed_in": "r²SCAN", "starting_structure": "a calculated one from the Materials Project", "slab": {"atoms": 48, "thickness_A": 15.7, "surface_cell": {"a": 5.31, "b": 8.31, "gamma": 81.6}}}, "ground_state": {"method": "r²SCAN", "program": "dft", "energy_above_hull_meV_per_atom": 0, "magnetic_order": "antiferromagnetic"}, "notes_on_the_results": {"notes": ["HSE06 changes the step in potential across the face by 0.5 eV, far more than usual, so its band edges are less sure.", "The remaining notes are on the crystal's structure and ground state.", "Without a U, the gap in r²SCAN of a compound with moments on an open d shell can be several times too narrow."]}, "run_times": {"this_property": ["The learned potential PET-OMat, first guess at the structure, which DFT may not use (16 atoms): 8 s on 4 vCPUs (Intel Xeon).", "The learned potential PET-OMat, screening and relaxations of candidate slabs, 4 runs: from 42 s (at most 96 atoms, 1 face) to 4.6 min (at most 96 atoms, 13 faces) on 16 vCPUs, summing to 7.3 min.", "r²SCAN relaxation in a fixed cell, 6 runs (spin-polarised, cell with vacuum): from 2.1 min (32 atoms, 16 k-points, 5 steps) to 12 min (80 atoms, 12 k-points, 4 steps) on 16 vCPUs, summing to 31 min.", "r²SCAN single point, 12 runs (spin-polarised): from 13 s (16 atoms, 144 k-points) to 5.2 min (80 atoms, 16 k-points, cell with vacuum) on 16 vCPUs, summing to 17 min.", "r²SCAN single point with band energies, 3 runs (spin-polarised, cell with vacuum): from 3.0 min (48 atoms, 24 k-points, bands at 29 k-points) to 17 min (80 atoms, 16 k-points, bands at 20 k-points) on 16 vCPUs, summing to 24 min.", "r²SCAN single point with band energies (16 atoms, 36 k-points, bands at 1 k-point, spin-polarised): 31 s on 4 vCPUs (Intel Xeon).", "HSE06 single point with band energies (16 atoms, 36 k-points, bands at 7 k-points, spin-polarised): 3.3 min on 16 vCPUs (AMD EPYC).", "HSE06 single point, 3 runs (spin-polarised, cell with vacuum): from 9.4 min (32 atoms, 9 k-points) to 53 min (48 atoms, 6 k-points) on 16 vCPUs, summing to 83 min.", "Together these used 44 vCPU-hours.", "These runs were for 3 cuts of its faces together."]}}